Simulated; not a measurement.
{"formula": "Pd6Cu5Ag", "space_group": "Cmmm", "property": "optical response and colour of a metal", "method": {"name": "r²SCAN", "program": "dft", "known_error": "In our tests on 21 metals, its reflectance near 633 nm missed the measured one by 4 percentage points in the median, but by 19 to 28 in copper, TiN and AuAl₂, and in an earlier test by 38 in VN."}, "notes": ["The spectrum is that of independent particles, without local fields or spin–orbit coupling. The free electrons' damping isn't calculated, but taken as 0.1 eV. The transitions between bands are smeared by 0.1 eV, and their lifetimes, which would smooth peaks and dips, are left out.", "A reflectance is a flat surface's at normal incidence, and the colour is that of its mirror reflection in daylight. They and ε are means over polarisations. The film is free-standing and has that mean ε, and the sunlight is AM1.5G. The sphere is far smaller than the wavelength, and a value for a range is a mean over photon energy.", "r²SCAN puts the filled d bands of Cu too high, so any transitions from them begin too low, in a true metal by some tenths of an eV.", "The lowest plasmon is taken as the first energy at which ε₁ rises through zero with an ε₂ under 2, or under 5 if that zero is sharp."], "values": {"unscreened_plasma_energy_of_free_electrons_eV": 6.42, "least_unscreened_plasma_energy_over_polarisations_eV": 6.1, "polarisation_of_plasmon_and_onset": "none, as they are those of the mean ε", "lowest_plasmon_eV": null, "interband_onset_eV": null, "reflectance_percent": {"450 nm": 53, "550 nm": 59, "633 nm": 64, "650 nm": 64}, "permittivity_at_633_nm": {"ε1": -9.1, "ε2": 16}, "interband_ε2": {"0.5 eV": 16, "0.75 eV": 25, "1 eV": 24, "1.25 eV": 24, "1.5 eV": 22, "2 eV": 15, "3 eV": 10, "5 eV": 5.7}, "plasmonic_quality_−ε1/ε2_at_633_nm": 0.58, "colour_CIELAB": {"L*": 82, "a*": 1, "b*": 6, "C*": 6}, "sunlight_absorbed_by_an_opaque_piece_percent": 33, "daylight_through_a_10_nm_film_percent": 30, "width_of_hyperbolic_range_eV": 0.0, "absorption_of_a_small_sphere_in_water_um2_per_um3": {"400 to 700 nm": 21, "700 to 1350 nm": 4.9}, "mean_interband_ε2_from_800_to_2500_nm": 23}, "structure": {"cell": {"a": 3.911, "b": 11.776, "c": 7.166}, "sites": [["Pd", "4k", 0, 0, 0.2355], ["Pd", "8n", 0, 0.3308, 0.2428], ["Cu", "2b", 0.5, 0, 0], ["Cu", "4i", 0, 0.1672, 0], ["Cu", "4j", 0, 0.1698, 0.5], ["Ag", "2c", 0.5, 0, 0.5]], "relaxed_in": "r²SCAN", "starting_structure": "a calculated one from the Alexandria database"}, "ground_state": {"method": "r²SCAN", "program": "dft", "energy_above_hull_meV_per_atom": 34, "magnetic_order": "none"}, "notes_on_the_results": {"notes": ["The free electrons' plasma energy is 6.42 eV (6.6 along a, 6.6 along b and 6.1 along c). The mean ε₁ first rises through zero at 7.34 eV, but with an ε₂ of 2.5 that is too damped to count as a plasmon. With such a loss a zero counts only if its width is under a fifth of its energy, and this one's width is 6.05 eV. The mean ε has no plasmon up to 24 eV.", "Up to 8 eV, the mean ε₂ of the transitions between bands has a local peak of 25 at 0.9 eV. It is already over 1 at 0.3 eV, the lowest energy that is looked at, so no onset is given.", "At 633 nm, depending on the polarisation, it reflects 64% along a, 65% along b and 62% along c, a contrast of 2 points by the unrounded values.", "The absorption of a small sphere of it in water has no strong, clear peak between 0.5 and 5 eV, but rises to 87 μm² per μm³ by 5 eV. The sphere's plasmon needs ε₁ near −3.5 and a small ε₂."]}, "run_times": {"this_property": ["r²SCAN single point with independent-particle optics (12 atoms, 400 k-points, 195 bands, k·p interpolation between the k-points): 6.0 min on 4 vCPUs (AMD EPYC)."]}}